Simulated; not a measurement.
{"formula": "Lu2CdSe4", "space_group": "Fd-3m", "property": "electronic permittivity and Born charges", "method": {"name": "HSE06 perturbation theory, with the ions held, on the structure from r²SCAN+rVV10", "program": "dft", "known_error": "In our tests of HSE06 on 19 crystals without moments, the electronic permittivity was typically 2% from the measured one, and at worst 35% too low."}, "notes": ["The indices and the reflectance, at normal incidence, hold well below the gap and above the vibrations, and the polarisability is by Clausius and Mossotti's relation.", "Tensors have x along a and y in the plane of a and b, and a Born tensor is that of the atom at its site's listed position, with a row for each direction of the field.", "The structure's stability wasn't tested in HSE06."], "caution": "Some of these results are doubtful; see the notes after them.", "values": {"electronic_permittivity": 6.19, "refractive_index": 2.49, "principal_refractive_indices": [2.488, 2.488, 2.488], "birefringence": 0.0, "reflectance_below_the_gap": 0.182, "electronic_polarisability_Å3_per_formula_unit": 28.8, "electronic_permittivity_tensor": [[6.19, 0, 0], [0, 6.19, 0], [0, 0, 6.19]], "born_charges_e": [{"site": "Lu", "mean": 3.53, "tensor": [[3.53, 0.43, 0.43], [0.43, 3.53, 0.43], [0.43, 0.43, 3.53]]}, {"site": "Cd", "mean": 2.62}, {"site": "Se", "mean": -2.42, "tensor": [[-2.42, -0.23, -0.23], [-0.23, -2.42, -0.23], [-0.23, -0.23, -2.42]]}]}, "structure": {"origin_choice": 2, "cell": {"a": 11.498}, "sites": [["Lu", "16c", 0, 0, 0], ["Cd", "8b", 0.375, 0.375, 0.375], ["Se", "32e", 0.2426, 0.2426, 0.2426]], "relaxed_in": "r²SCAN+rVV10", "starting_structure": "a calculated one from the Materials Project"}, "ground_state": {"method": "r²SCAN+rVV10", "program": "dft", "energy_above_hull_meV_per_atom": 0, "magnetic_order": "none"}, "notes_on_the_results": {"notes": ["The DFT code puts the error of ε∞ from its k-points at 0.073, or 1.2% of its mean, which is within the 5% that we allow.", "Where the gap without exact exchange is narrow or closed, as it is here, HSE06's electronic permittivity can be far off.", "The remaining notes are on the crystal's structure and ground state.", "At its size, the gap in r²SCAN+rVV10 is typically 20 to 40% too narrow, by our tests, and can be under half the real one."]}, "run_times": {"this_property": ["HSE06 single point (14 atoms, 3×3×3 k-mesh): 19 s on 16 vCPUs (AMD EPYC).", "HSE06 DFPT permittivity and Born charges with their ground state (14 atoms, 3×3×3 k-mesh, 6×6×6 k-mesh for the field's response in a reduced basis, 2×2×2 k-mesh for the exact exchange in that response): 11 min on 32 vCPUs (AMD EPYC).", "Together these used 5.8 vCPU-hours."]}}